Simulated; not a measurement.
{"material": "amorphous Si₃₅Se₆₅", "family": "selector and phase-change alloys", "design": {"base": "Se", "second": "Si", "second_percent": 35, "third": null, "third_percent": 0, "fourth": null, "fourth_percent": 0}, "nominal_atomic_percent": {"Se": 65.0, "Si": 35.0}, "method": "One cell of this glass, which learned potentials quenched from the melt and DFT then relaxed. One cell's values scatter about the glass's. The melts were cooled under a load, which was chosen to bring six trial glasses near their measured densities. So fast a quench leaves more disorder than a real glass has, and the composition may really crystallise or unmix. VASP then calculated the cells in r²SCAN+rVV10 at one k-point, without spin. A cell counts as relaxed if no force is over 0.15 eV/Å. A learned potential proposes how the ions follow a strain or a field, and directions in which it slides are pinned. That can leave one cell's modulus a fifth too high. The moduli are Voigt's averages, an upper bound. Neighbours are counted within 0.4 Å of the sum of their covalent radii but not across four-membered rings, and their means are over the atoms. The mean bond length averages each kind of bond's median. The formation energy is from the elements' crystals and molecules, whose runs had their own cutoff and k-meshes, with no correction. The electrons' responses are plain r²SCAN's. The spectrum is of independent electrons on a finer mesh, with the empty bands raised by HSE06's shift. Tauc's line is fitted where α is 100,000 to 400,000 per cm. The index is at 1550 nm, from that spectrum alone. The index leaves out the defects' absorption, below the Tauc gap or under 0.25 eV in r²SCAN. A nearly gapless cell's index can be a fifth from the others'.", "check_against_measurements": {"summary": "Against measurements on chalcogenide films and glasses, this method's mean error, and its root-mean-square error in a change, were: density 3% low and 4% (32 cases, and 1 with no value); Young's modulus 14% low and 20% (32 cases); index 7% high and 11% (18 cases); dielectric constant κ 4% high and 24% (8 cases, and 2 with no value); Tauc gap 22% low and 29% (27 cases). Over amorphous materials of all sorts, they were 1% high and 2% for 50 bond lengths, and 1% high and 13% for 53 coordination numbers. Between like materials the Tauc gap did no better than predicting no change. There were too few cases to judge dielectric constant κ. No formation energy or thermal conductivity was compared.", "properties": {"density": {"bar": "met", "least_change_taken_as_resolved": "10%"}, "Young's modulus": {"bar": "missed, with an error in a change of 20%, against a bar of 13% and 44% for predicting no change", "least_change_taken_as_resolved": "22%"}, "refractive index": {"bar": "missed, with an error in a change of 11%, against a bar of 3.5% and 22% for predicting no change", "least_change_taken_as_resolved": "13%"}, "mean bond length": {"bar": "missed, with an error in a change of 2.7% among films, against a bar of 2% and 22% for predicting no change", "least_change_taken_as_resolved": "4%"}, "mean coordination number": {"bar": "missed, with an error in a change of 13% (15% among films), against a bar of 10% and 69% for predicting no change", "least_change_taken_as_resolved": "17%"}}, "failed": {"Tauc gap, between like materials": "an error in a change of 29%, against a bar of 9% and 24% for predicting no change"}}, "atoms_in_the_cell": {"Se": 65, "Si": 35}, "density_g_per_cm3": 3.349, "youngs_modulus_gpa": 17.917, "mean_coordination": 2.72, "mean_bond_length_angstrom": 2.302, "formation_energy_ev_per_atom": -0.386, "static_dielectric_constant": 6.349, "refractive_index": 2.183, "tauc_gap_ev": 2.408, "bulk_modulus_gpa": 12.064, "shear_modulus_gpa": 7.153, "electronic_dielectric_constant": 4.742, "hse06_gap_between_levels_at_gamma_ev": 2.304, "failures": [], "structure_from_the_learned_potential": {"cubic_cell_side_angstrom": 14.473, "positions_angstrom": {"Se": [[5.57, 0.007, 13.63], [11.364, 2.855, 4.584], [4.896, 12.768, 7.052], [4.342, 0.429, 6.309], [5.549, 9.178, 11.637], [10.14, 7.711, 11.482], [10.496, 4.118, 12.624], [0.198, 2.844, 6.209], [2.569, 3.102, 8.824], [12.662, 13.741, 11.938], [2.952, 10.172, 8.689], [13.534, 2.812, 12.103], [6.202, 9.677, 7.865], [0.6, 11.635, 6.21], [10.535, 13.961, 4.437], [14.12, 0.446, 3.523], [1.832, 6.167, 6.656], [0.252, 8.559, 4.2], [13.88, 4.952, 9.318], [6.246, 7.003, 5.053], [1.615, 11.579, 13.18], [7.967, 9.807, 2.669], [0.648, 0.385, 0.156], [8.157, 6.114, 0.372], [13.039, 10.625, 0.657], [5.632, 2.45, 1.678], [1.34, 11.483, 2.517], [4.539, 5.949, 0.233], [0.023, 5.058, 3.382], [9.156, 10.747, 13.624], [9.838, 8.575, 7.886], [8.588, 11.94, 6.384], [7.957, 1.178, 7.346], [3.785, 12.541, 9.11], [9.132, 2.383, 0.909], [10.657, 11.298, 10.505], [6.826, 3.594, 12.629], [8.998, 4.998, 7.117], [5.076, 0.638, 9.896], [1.159, 5.204, 13.406], [1.705, 0.303, 11.222], [11.684, 10.341, 4.882], [7.618, 3.612, 4.298], [7.326, 6.397, 9.701], [11.785, 1.826, 8.714], [4.905, 11.132, 0.672], [14.343, 11.656, 10.057], [11.442, 13.891, 1.066], [12.736, 2.987, 1.013], [3.365, 2.759, 12.953], [3.534, 14.209, 2.409], [7.099, 12.175, 10.556], [0.608, 14.378, 7.816], [11.834, 12.866, 7.807], [1.691, 8.361, 0.659], [7.277, 13.439, 2.448], [4.7, 11.055, 4.137], [9.603, 7.121, 4.126], [12.543, 6.002, 6.111], [1.425, 8.319, 11.282], [5.526, 3.661, 7.485], [12.962, 7.3, 13.403], [4.003, 5.772, 10.906], [9.068, 14.332, 12.471], [13.799, 8.835, 7.864]], "Si": [[6.282, 11.338, 2.534], [8.714, 4.072, 13.997], [5.69, 1.398, 7.918], [0.961, 4.359, 7.747], [5.917, 6.947, 11.394], [0.33, 10.255, 11.805], [13.25, 0.792, 1.428], [0.079, 6.518, 5.157], [3.558, 11.931, 2.347], [7.007, 9.942, 10.025], [13.733, 9.844, 5.825], [8.133, 5.676, 5.108], [1.029, 1.506, 9.382], [0.742, 7.415, 13.277], [13.574, 2.741, 9.805], [13.198, 4.119, 5.018], [10.816, 12.232, 5.904], [7.874, 8.56, 4.638], [8.674, 8.29, 9.839], [7.581, 3.27, 6.589], [11.064, 2.411, 14.054], [0.837, 10.481, 0.542], [5.311, 2.228, 13.922], [9.0, 12.139, 11.812], [0.786, 10.575, 8.248], [11.142, 0.16, 13.377], [8.214, 9.719, 6.722], [3.354, 5.043, 12.981], [14.341, 0.7, 12.501], [5.558, 0.136, 1.464], [12.889, 0.386, 7.278], [6.394, 5.848, 13.431], [12.325, 0.805, 4.957], [12.87, 9.573, 13.118], [10.708, 9.806, 12.217]]}}, "structure_relaxed_by_dft": {"cubic_cell_side_angstrom": 14.475, "positions_angstrom": {"Se": [[5.586, 0.019, 13.559], [11.329, 2.797, 4.606], [4.761, 12.731, 7.029], [4.255, 0.389, 6.176], [5.508, 9.205, 11.647], [10.167, 7.781, 11.524], [10.542, 4.149, 12.647], [0.181, 2.793, 6.2], [2.549, 3.081, 8.825], [12.642, 13.694, 11.976], [2.917, 10.195, 8.818], [13.538, 2.772, 12.116], [6.185, 9.672, 7.885], [0.592, 11.57, 6.239], [10.491, 13.943, 4.484], [14.09, 0.367, 3.533], [1.779, 6.148, 6.669], [0.117, 8.514, 4.198], [13.847, 4.908, 9.332], [6.286, 7.103, 4.972], [1.724, 11.55, 13.17], [8.161, 9.912, 2.712], [0.63, 0.333, 0.18], [8.164, 6.126, 0.345], [13.132, 10.718, 0.676], [5.65, 2.459, 1.616], [1.5, 11.388, 2.56], [4.536, 5.872, 0.254], [14.418, 5.032, 3.396], [9.203, 10.826, 13.66], [9.824, 8.567, 7.926], [8.557, 11.965, 6.489], [7.88, 1.181, 7.192], [3.815, 12.781, 9.176], [9.147, 2.397, 0.902], [10.621, 11.338, 10.49], [6.85, 3.634, 12.579], [8.936, 4.989, 7.095], [5.054, 0.628, 9.77], [1.141, 5.202, 13.432], [1.677, 0.261, 11.233], [11.637, 10.314, 4.92], [7.611, 3.706, 4.206], [7.346, 6.422, 9.768], [11.784, 1.735, 8.74], [5.048, 11.084, 0.69], [14.226, 11.59, 10.07], [11.383, 13.904, 1.079], [12.76, 2.97, 1.034], [3.363, 2.741, 12.917], [3.587, 14.182, 2.308], [7.057, 12.197, 10.606], [0.631, 14.335, 7.817], [11.878, 12.803, 7.797], [1.725, 8.348, 0.665], [7.395, 13.511, 2.333], [4.897, 11.17, 4.166], [9.679, 7.171, 4.171], [12.483, 5.942, 6.155], [1.402, 8.308, 11.295], [5.423, 3.649, 7.328], [12.947, 7.367, 13.48], [4.004, 5.774, 10.915], [9.065, 14.385, 12.449], [13.759, 8.795, 7.894]], "Si": [[6.447, 11.402, 2.522], [8.723, 4.076, 13.979], [5.613, 1.379, 7.73], [0.92, 4.318, 7.744], [5.897, 6.976, 11.426], [0.348, 10.271, 11.817], [13.23, 0.76, 1.44], [0.01, 6.49, 5.186], [3.695, 11.909, 2.346], [6.98, 9.967, 10.05], [13.692, 9.812, 5.871], [8.147, 5.739, 5.074], [1.017, 1.468, 9.382], [0.732, 7.424, 13.296], [13.554, 2.693, 9.813], [13.148, 4.077, 5.043], [10.771, 12.203, 5.933], [7.964, 8.629, 4.65], [8.669, 8.338, 9.893], [7.51, 3.3, 6.488], [11.088, 2.422, 14.056], [0.929, 10.49, 0.547], [5.33, 2.241, 13.861], [8.983, 12.182, 11.824], [0.802, 10.518, 8.298], [11.128, 0.17, 13.384], [8.209, 9.732, 6.767], [3.333, 5.032, 12.978], [14.323, 0.654, 12.528], [5.617, 0.151, 1.395], [12.911, 0.328, 7.286], [6.38, 5.862, 13.439], [12.311, 0.756, 4.971], [12.908, 9.641, 13.152], [10.746, 9.887, 12.232]]}}, "run_times": ["melt and quench on a learned NEP in LAMMPS, and an anneal on PET-MAD-S 1.6, 6 runs (100 atoms): 746 to 1,055 s each on 4 vCPUs (AMD EPYC, Intel Xeon).", "r²SCAN+rVV10 relaxation in VASP, 6 runs (100 atoms): 335 to 8,441 s each on 16 vCPUs (AMD EPYC, Intel Xeon).", "r²SCAN response to a field in VASP, 4 runs (100 atoms): 1,998 to 2,507 s each on 16 vCPUs (AMD EPYC).", "r²SCAN+rVV10 force constants in VASP, 4 runs (100 atoms): 446 to 865 s each on 16 vCPUs (AMD EPYC, Intel Xeon).", "r²SCAN+rVV10 elastic constants in VASP, 5 runs (100 atoms): 780 to 1,644 s each on 16 vCPUs (AMD EPYC, Intel Xeon).", "HSE06 levels in VASP, 4 runs (100 atoms): 145 to 185 s each on 16 vCPUs (AMD EPYC, Intel Xeon).", "r²SCAN optical spectrum in VASP, 4 runs (100 atoms): 551 to 667 s each on 16 vCPUs (AMD EPYC).", "r²SCAN+rVV10 elastic constants in VASP, with no result: 1,610 s on 16 vCPUs (AMD EPYC)."]}